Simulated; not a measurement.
{"formula": "MgIr2Al", "space_group": "P4/mmm", "property": "Bader charges", "method": {"name": "r²SCAN, with Bader's analysis of the density", "program": "our DFT code", "known_error": "In our tests on over 100 crystals, our DFT code's and VASP's mean charges of an element differed by 0.01 e in the median, and by about 0.3 e at most, in perchlorates, where our DFT code's match a calculation with all the electrons."}, "notes": ["A Bader charge is not an oxidation state: in a salt it's usually smaller, and in an alloy it also counts how the atoms share the space.", "Our own script averages the atoms' charges, and gives any maximum of the density on a bond between two like atoms of a non-metal or metalloid to those atoms.", "Electrons between the atoms, as in an electride, count as an atom's unless the density has a maximum there.", "The values leave out spin–orbit coupling."], "caution": "The crystal's structure or ground state is in some doubt; see the notes after the results.", "structure": {"cell": {"a": 4.286, "c": 3.029}, "sites": [["Mg", "1a", 0, 0, 0], ["Ir", "2e", 0, 0.5, 0.5], ["Al", "1c", 0.5, 0.5, 0]], "relaxed_in": "r²SCAN", "starting_structure": "a calculated one from the Open Quantum Materials Database"}, "values": {"mean_charges_e": {"Mg": 1.63, "Ir": -1.91, "Al": 2.19}, "mean_basin_volumes_Å3": {"Mg": 4.5, "Ir": 23.2, "Al": 4.7}}, "ground_state": {"method": "r²SCAN", "program": "our DFT code", "energy_above_hull_meV_per_atom": 20, "magnetic_order": "none"}, "notes_on_the_results": {"notes": ["The remaining notes are on the crystal's structure and ground state.", "Another structure of this formula, one from OQMD in space group P4/mmm too but with its atoms arranged differently, lies 18 meV per atom below the crystal."]}, "run_times": {"this_property": ["Our DFT code, r²SCAN single point with Bader charges (4 atoms, 3,630 k-points): 6 s on 4 vCPUs (AMD EPYC)."]}}